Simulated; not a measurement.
{"formula": "FePt2Au", "space_group": "R-3m", "property": "optical response and colour of a metal", "method": {"name": "r²SCAN", "program": "dft", "known_error": "In our tests on 21 metals, its reflectance near 633 nm missed the measured one by 4 percentage points in the median, but by 19 to 28 in copper, TiN and AuAl₂, and in an earlier test by 38 in VN."}, "notes": ["The spectrum is that of independent particles, without local fields or spin–orbit coupling. The free electrons' damping isn't calculated, but taken as 0.1 eV. The transitions between bands are smeared by 0.1 eV, and their lifetimes, which would smooth peaks and dips, are left out.", "A reflectance is a flat surface's at normal incidence, and the colour is that of its mirror reflection in daylight. They and ε are means over polarisations. The film is free-standing and has that mean ε, and the sunlight is AM1.5G. The sphere is far smaller than the wavelength, and a value for a range is a mean over photon energy.", "r²SCAN puts the filled d bands of Au too high, so any transitions from them begin too low, in a true metal by some tenths of an eV. These are the figures of the magnetic order that is given, and can change much with that order. The plasma energy and colour can be far off if the moments are false.", "The lowest plasmon is taken as the first energy at which ε₁ rises through zero with an ε₂ under 2, or under 5 if that zero is sharp. The strongest peak of energy loss can lie far higher. Over 8 eV ε₁ often grazes zero, so the plasmon can be many eV wide, and another zero could have counted. Its energy hasn't been tested against measurement.", "The remaining notes are on the crystal's structure and ground state.", "r²SCAN puts the magnetic metals Cr, Fe and Co too low in energy beside many of their compounds, so one that has been made can seem unstable, most of all where that element is among its competing phases.", "r²SCAN can give a metal moments that are too large, or that the real one lacks, and can choose the wrong order."], "caution": "The crystal's structure or ground state is in some doubt; see the notes after the results.", "structure": {"cell": {"a": 2.783, "c": 27.306}, "sites": [["Fe", "3a", 0, 0, 0], ["Pt", "6c", 0, 0, 0.2577], ["Au", "3b", 0, 0, 0.5]], "relaxed_in": "r²SCAN", "starting_structure": "a calculated one from the Alexandria database"}, "values": {"unscreened_plasma_energy_of_free_electrons_eV": 6.2, "least_unscreened_plasma_energy_over_polarisations_eV": 3.36, "polarisation_of_plasmon_and_onset": "across c", "lowest_plasmon_eV": 23.25, "interband_onset_eV": null, "reflectance_percent": {"450 nm": 56, "550 nm": 65, "633 nm": 69, "650 nm": 69}, "permittivity_at_633_nm": {"ε1": -13, "ε2": 20}, "interband_ε2": {"0.5 eV": 84, "0.75 eV": 62, "1 eV": 54, "1.25 eV": 39, "1.5 eV": 24, "2 eV": 19, "3 eV": 12, "5 eV": 5.9}, "plasmonic_quality_−ε1/ε2_at_633_nm": 0.65, "colour_CIELAB": {"L*": 84, "a*": 2, "b*": 7, "C*": 8}, "sunlight_absorbed_by_an_opaque_piece_percent": 29, "daylight_through_a_10_nm_film_percent": 25, "width_of_hyperbolic_range_eV": 0.0, "absorption_of_a_small_sphere_in_water_um2_per_um3": {"400 to 700 nm": 17, "700 to 1350 nm": 3.1}, "mean_interband_ε2_from_800_to_2500_nm": 50}, "ground_state": {"method": "r²SCAN", "program": "dft", "energy_above_hull_meV_per_atom": 79, "magnetic_order": "antiferromagnetic", "kind_of_order_is_decided_in_this_method": false}, "notes_on_the_results": {"notes": ["The free electrons' plasma energy is 6.20 eV (7.2 across c and 3.4 along c). The plasmon is given for light polarised across c, where the crystal conducts best. That polarisation's ε₁ first rises through zero at 6.27 eV, but with an ε₂ of 4.6 that is too damped to count as a plasmon. With such a loss a zero counts only if its width is under a fifth of its energy, and this one's width is more than that energy. The lowest zero that is sharp, or has little loss, is the plasmon at 23.25 eV.", "For light polarised across c, the ε₂ of the transitions between bands is already over 1 at 0.3 eV, the lowest energy that is looked at, so no onset is given. A clear window, in which it stays under 1 just above the plasmon, is looked for only where the plasmon lies under 5 eV.", "At 633 nm, depending on the polarisation, it reflects 72% across c and 64% along c, a contrast of 8 points.", "The absorption of a small sphere of it in water has no strong, clear peak between 0.5 and 5 eV, but rises to 85 μm² per μm³ by 5 eV. The sphere's plasmon needs ε₁ near −3.5 and a small ε₂.", "From 6.28 eV to 6.80 eV, ε₁ is negative for one polarisation and positive for another, and that is the widest of several such stretches. But to count as hyperbolic it has to be larger in size than ε₂ in both, and no such range is 0.05 eV wide. Within that stretch it comes nearest at 6.44 eV, where ε is 0.20 + 4.8i across c and −0.25 + 4.3i along c.", "The remaining notes are on the crystal's structure and ground state.", "The magnetic order is undecided, since the lowest states are too close to rank with confidence."]}, "run_times": {"this_property": ["r²SCAN single point with independent-particle optics (8 atoms, 1,728 k-points, 144 bands, k·p interpolation between the k-points, spin-polarised): 2.2 min on 16 vCPUs (AMD EPYC)."]}}